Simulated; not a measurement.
{"formula": "Ca2Pt3Au4", "space_group": "Fmmm", "property": "Bader charges", "method": {"name": "r²SCAN, with Bader's analysis of the density", "program": "our DFT code", "known_error": "In our tests on over 100 crystals, our DFT code's and VASP's mean charges of an element differed by 0.01 e in the median, and by about 0.3 e at most, in perchlorates, where our DFT code's match a calculation with all the electrons."}, "notes": ["A Bader charge is not an oxidation state: in a salt it's usually smaller, and in an alloy it also counts how the atoms share the space.", "Our own script averages the atoms' charges, and gives any maximum of the density on a bond between two like atoms of a non-metal or metalloid to those atoms.", "Electrons between the atoms, as in an electride, count as an atom's unless the density has a maximum there.", "The values leave out spin–orbit coupling."], "structure": {"cell": {"a": 5.346, "b": 9.275, "c": 13.762}, "sites": [["Ca", "8i", 0, 0, 0.3731], ["Pt", "4a", 0, 0, 0], ["Pt", "8e", 0.25, 0.25, 0], ["Au", "16m", 0, 0.1593, 0.1731]], "relaxed_in": "r²SCAN", "starting_structure": "a calculated one from the Alexandria database"}, "values": {"mean_charges_e": {"Ca": 1.46, "Pt": -0.47, "Au": -0.38}, "mean_basin_volumes_Å3": {"Ca": 12.5, "Pt": 19.5, "Au": 21.8}}, "ground_state": {"method": "r²SCAN", "program": "our DFT code", "energy_above_hull_meV_per_atom": 2, "magnetic_order": "none"}, "run_times": {"this_property": ["Our DFT code, r²SCAN single point with Bader charges (9 atoms, 600 k-points): 37 s on 4 vCPUs (AMD EPYC)."]}}